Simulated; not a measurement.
{"formula": "Ba(O2)F", "space_group": "Cm", "property": "effective masses", "method": {"name": "r²SCAN without spin–orbit coupling or phonons, as the bare bands' conductivity masses, averaged over each edge's carriers at 300 K", "program": "The DFT code and BoltzTraP2 26.3.1"}, "notes": ["A carrier's mass is the harmonic mean over directions.", "The distance to the next band is the least at one k-point, among the states within 0.1 eV of the edge.", "A density-of-states mass is that of one band with both spins which would hold as many carriers.", "The moments are held in their order, which a real crystal may have lost at 300 K. Another order, even of nearly the same energy, can halve or double a heavy mass.", "Coordinates of k are in the reciprocal axes of the conventional cell.", "The remaining notes are on the crystal's structure and ground state.", "Where the moments lie on non-metals, the gap in r²SCAN can be far narrower than a hybrid functional's.", "r²SCAN can choose the wrong magnetic order, or give one to a crystal that really has none."], "caution": "Some of these results are doubtful; see the notes after them.", "values": {"electron_mass_mₑ": 3.2, "electron_masses_by_direction_mₑ": {"at 10° from a": 1.5, "along b": 6.0, "at 10° from the normal to the ab plane": 10}, "electron_density_of_states_mass_mₑ": 2.6, "effective_density_of_conduction_states_at_300_K_per_cm3": 1.1e+20, "conduction_bottom_at": "zone-boundary point k = (0, 0, 0.5)", "distance_to_the_next_conduction_band_of_its_spin_eV": 4.96, "distance_to_the_conduction_bottom_of_the_other_spin_eV": 4.32, "hole_mass_mₑ": 4.2, "hole_masses_by_direction_mₑ": {"at 17° from c": 1.8, "at 17° from the normal to the bc plane": 12, "along b": 15}, "hole_density_of_states_mass_mₑ": 6.7, "effective_density_of_valence_states_at_300_K_per_cm3": 4.4e+20, "valence_top_at": "near k = (0.82, 0, −0.57)", "distance_to_the_next_valence_band_of_its_spin_eV": 2.96, "distance_to_the_valence_top_of_the_other_spin_eV": 0.53}, "structure": {"cell": {"a": 7.218, "b": 4.502, "c": 4.446, "beta": 111.68}, "sites": [["Ba", "2a", 0, 0, 0], ["O", "2a", 0.2473, 0, 0.6476], ["O", "2a", 0.377, 0, 0.4992], ["F", "2a", 0.6898, 0, 0.1521]], "relaxed_in": "r²SCAN", "starting_structure": "a calculated one from the Alexandria database"}, "ground_state": {"method": "r²SCAN", "program": "dft", "energy_above_hull_meV_per_atom": 95, "magnetic_order": "ferromagnetic", "kind_of_order_is_decided_in_this_method": false}, "notes_on_the_results": {"notes": ["HSE06 puts the valence top at zone-boundary point k = (1, 0, −0.5), so the holes' masses may differ from these.", "The gap of these bands, 0.39 eV, is well under HSE06's, 2.10, so their edges may be other states than the real ones, or have other shapes.", "The remaining notes are on the crystal's structure and ground state.", "The crystal's relaxation began in space group R3m with 4 atoms in the primitive cell, and didn't keep that symmetry.", "The magnetic order is undecided, since the lowest states are too close to rank with confidence.", "The gap depends on the order: in r²SCAN and on the same k-points, another state, with opposed spins and no net moment, has a gap that is 0.18 eV wider."], "on_the_method": {"known_error": "We have no test on magnets or on bands as narrow as its electrons' and holes', whose masses depend strongly on the functional, and whose real carriers often hop as small polarons."}}, "run_times": {"this_property": ["r²SCAN single point with band energies, 2 runs (4 atoms, 576 k-points, spin-polarised): 16 s (bands at 1 k-point) and 29 s (bands at 207 k-points) on 4 vCPUs (AMD EPYC).", "r²SCAN single point with band energies, 4 runs (4 atoms, 576 k-points, spin-polarised): from 10 s (bands at 301 k-points) to 17 s (bands at 320 k-points) on 16 vCPUs (AMD EPYC), summing to 56 s.", "BoltzTraP2, band interpolation and Boltzmann transport (4 atoms, 2 bands, 729 irreducible k-points): 11 s on 4 vCPUs (AMD EPYC).", "Together these used 19 vCPU-minutes."]}}